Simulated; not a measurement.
{"formula": "Cs2Zr(PO4)2", "space_group": "P-3m1", "property": "relaxed structure and formation energy", "method": {"name": "r²SCAN", "program": "dft", "known_error": "On oxides and halides in our tests, it missed measured formation enthalpies by 0.07 eV per atom and volumes by 1% on average. Its competing phases and elements may have used any of our builds. Put on one zero, their energies agreed within 0.13 meV per atom in nine of ten, but about one magnetic run in fifty ended in another state."}, "notes": ["A learned potential took the relaxation's first steps, and DFT finished it. No distortion of lower symmetry was looked for, except any that an order of spins or orbitals brings, so the crystal may be unstable against one.", "The hull is built from a list of measured and predicted phases of these elements, in the same method. Most of those were relaxed by a learned potential and then loosely by DFT, which in a few left the potential's cell as it was.", "In our tests the cohesive energies of 22 transition metals missed by 0.4 eV per atom on average, and a compound carries its elements' errors in proportion.", "A label such as O1 counts that element's sites, in the structure's order.", "The formation energy is relative to bcc Cs, ω-Zr (lower in r²SCAN than its usual form), black P (measured enthalpies usually start from red P or else from white P, which lies higher) and O₂ molecules.", "The gap in r²SCAN is typically 20 to 30% too narrow, by our tests."], "structure": {"cell": {"a": 5.463, "c": 9.43}, "sites": [["Cs", "2d", "1/3", "2/3", 0.3386], ["Zr", "1a", 0, 0, 0], ["P", "2d", "1/3", "2/3", 0.817], ["O", "2d", "1/3", "2/3", 0.6567], ["O", "6i", 0.1799, 0.8201, 0.8735]], "relaxed_in": "r²SCAN", "before_relaxation": {"source": "a calculated one, made by putting other elements into a structure from the Materials Project or the Crystallography Open Database and relaxing it with the learned potential PET-OMat", "space_group": "P-3", "cell": {"a": 5.481, "c": 9.599}, "sites": [["Cs", "2d", "1/3", "2/3", 0.3415], ["Zr", "1a", 0, 0, 0], ["P", "2d", "1/3", "2/3", 0.8183], ["O", "2d", "1/3", "2/3", 0.6592], ["O", "6g", 0.1688, 0.3587, 0.8742]]}}, "values": {"formation_energy_eV_per_atom": -2.821, "energy_above_hull_meV_per_atom": 0, "cohesive_energy_eV_per_atom": 5.63, "band_gap_eV": 4.83, "gap_is_direct": true, "least_direct_gap_eV": 4.83, "density_g_per_cm3": 3.73, "volume_Å3_per_atom": 18.75, "magnetic_order": "none", "dimensions_of_bonding": 3, "is_polar": false, "nearest_neighbours_Å": {"P–O": 1.51, "Zr–O": 2.08, "Cs–O": 3.0}, "neighbours": {"Cs": "10 O (1 at 3.00, 3 at 3.15 and 6 at 3.39 Å)", "Zr": "6 O at 2.08 Å [ZrO₆ octahedron]", "P": "4 O (1 at 1.51 and 3 at 1.55 Å)", "O1": "1 P at 1.51 Å and 4 Cs (1 at 3.00 and 3 at 3.15 Å)", "O2": "1 P at 1.55 Å, 1 Zr at 2.08 Å (P–O–Zr 165°) and 2 Cs at 3.39 Å"}, "shortest_distances_of_other_pairs_Å": {"Cs–P": 3.48}, "lowest_mixture_of_other_formulas": [{"formula": "CsZr2(PO4)3", "space_group": "R-3c", "share_of_atoms": 0.554, "formation_energy_eV_per_atom": -2.97, "structure_is_from": "the Materials Project"}, {"formula": "Cs4P2O7", "space_group": "P6_3/mmc", "share_of_atoms": 0.4, "formation_energy_eV_per_atom": -2.413, "structure_is_by_analogy": true}, {"formula": "ZrO2", "space_group": "P2_1/c", "share_of_atoms": 0.046, "formation_energy_eV_per_atom": -3.742, "structure_is_from": "the Materials Project"}], "energy_above_that_mixture_meV_per_atom": -38}, "notes_on_the_results": {"notes": ["The crystal's relaxation began in space group P-3 with 13 atoms in the primitive cell, and ended within 0.03 Å of the higher symmetry of space group P-3m1.", "Through its 6 O, Zr shares corners with 6 P. Through its 4 O, P shares corners with 3 Zr. That count leaves out Cs.", "Another structure of this formula, one from OQMD in space group P-3, lies 1 meV per atom above the crystal, which counts as a tie, and has nearly the same volume.", "No moments survive from a start with parallel spins.", "The band gap is direct, at Γ. The valence bands are as high at L, to within 0.01 eV."]}, "run_times": {"relaxation_and_ground_state": ["The learned potential PET-MAD, first guess at the structure, which DFT may not use (13 atoms): 11 s on 4 vCPUs (AMD EPYC).", "r²SCAN single point (13 atoms, 48 k-points, spin-polarised): 7 s on 4 vCPUs (AMD EPYC).", "r²SCAN relaxation (13 atoms, 48 k-points, 7 steps): 23 s on 4 vCPUs (Intel Xeon).", "r²SCAN relaxation (13 atoms, 196 k-points, 2 steps): 9 s on 16 vCPUs (Intel Xeon).", "r²SCAN single point with band energies (13 atoms, 48 k-points, bands at 65 k-points): 14 s on 16 vCPUs (Intel Xeon).", "r²SCAN single point with band energies (13 atoms, 48 k-points, bands at 25 k-points): 17 s on 4 vCPUs (Intel Xeon).", "Together these used 10 vCPU-minutes."]}}